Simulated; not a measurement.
{"formula": "CoSnF4", "space_group": "C2", "property": "electric field gradients and quadrupole couplings", "method": {"name": "r²SCAN+U (U = 2.3 eV on Co)", "program": "dft", "known_error": "In our tests on 74 crystals, none a known magnet or with a U, 83 quadrupole couplings lay typically 10% from the measured ones, but small ones can be far off, and in four salts with nearly degenerate d orbitals Fe's Mössbauer splittings were mostly 1.6 to 3 times too large."}, "notes": ["The gradients are for atoms at rest. Vzz is the tensor's principal value of largest size. A coupling is the size of eQVzz/h, for the isotope's tabulated quadrupole moment Q (Stone, IAEA, INDC(NDS)-0833, 2021). A site's number counts its element's sites in the structure's order.", "Spin–orbit coupling is left out, which can move the gradients at and beside Sn. In our tests it moved some heavy elements' by next to nothing, and Bi's in Bi₂Se₃ by over half.", "The gradients are those of the magnetic state, whose order, uneven filling of the orbitals or slight distortion can give a site a gradient or an asymmetry that the structure's symmetry forbids. Where it makes a site's atoms differ, the largest is given. An NQR line leaves out the hyperfine field of that order, which would split it.", "The remaining notes are on the crystal's structure and ground state.", "In our tests on five chlorides and bromides, the gap in r²SCAN with a U was up to 1.5 eV too narrow. We have tested no fluoride, whose gap may be several eV too narrow.", "r²SCAN+U can choose the wrong magnetic order, or give one to a crystal that really has none."], "caution": "Some of these results are doubtful; see the notes after them.", "values": {"sites": {"Co1": {"Vzz_1e21_V_per_m2": -7.9, "asymmetry": 0.95, "Vzz_axis": "at 62° to its shortest bond (to F)", "isotope": "59Co", "quadrupole_coupling_size_MHz": 80.2, "highest_NQR_line_MHz": 15.5}, "Co2": {"Vzz_1e21_V_per_m2": 8.72, "asymmetry": 0.8, "Vzz_axis": "along c", "isotope": "59Co", "quadrupole_coupling_size_MHz": 88.6, "highest_NQR_line_MHz": 17.7}, "Sn": {"Vzz_1e21_V_per_m2": -22.2, "asymmetry": 0.48}, "F1": {"Vzz_1e21_V_per_m2": -6.68, "asymmetry": 0.31}, "F2": {"Vzz_1e21_V_per_m2": 7.13, "asymmetry": 0.52}, "F3": {"Vzz_1e21_V_per_m2": 8.81, "asymmetry": 0.45}, "F4": {"Vzz_1e21_V_per_m2": -7.01, "asymmetry": 0.81}}}, "structure": {"cell": {"a": 13.467, "b": 5.591, "c": 4.905, "beta": 108.38}, "sites": [["Co", "2a", 0, 0, 0], ["Co", "2b", 0, 0.4687, 0.5], ["Sn", "4c", 0.2103, 0.6268, 0.2298], ["F", "4c", 0.0582, 0.7259, 0.2908], ["F", "4c", 0.0651, 0.2404, 0.2975], ["F", "4c", 0.1402, 0.4608, 0.8345], ["F", "4c", 0.1533, 0.9355, 0.9776]], "relaxed_in": "r²SCAN+U (U = 2.3 eV on Co)", "starting_structure": "a calculated one from the Alexandria database"}, "ground_state": {"method": "r²SCAN+U", "program": "dft", "energy_above_hull_meV_per_atom": 48, "magnetic_order": "ferrimagnetic"}, "notes_on_the_results": {"notes": ["By Löwdin's projections, Co1's d orbitals hold 7.18 electrons, and dxy + dx²−y² − (dxz + dyz)/2 − dz² is −0.30, with z along the axis of Vzz; Co2's d orbitals hold 7.18 electrons, and dxy + dx²−y² − (dxz + dyz)/2 − dz² is +0.37, with z along the axis of Vzz. These counts move charge from anions to cations, so they compare only between sites with like neighbours, and to about 0.03 electron. A positive imbalance makes Vzz more positive, but uneven p orbitals, which aren't counted, often outweigh it.", "Where the asymmetry is near 1, Vzz's sign and axis say little.", "The remaining notes are on the crystal's structure and ground state.", "Its opposed Co moments are equal, as in an antiferromagnet, and it counts as ferrimagnetic only because no symmetry relates their sites.", "The electrons with a U may settle in several states, and this is the lowest that a search found in this cell."]}, "run_times": {"this_property": ["r²SCAN+U single point with electric field gradients (12 atoms, 240 k-points, spin-polarised): 57 s on 16 vCPUs (Intel Xeon).", "r²SCAN+U single point (12 atoms, 240 k-points, spin-polarised): 46 s on 16 vCPUs (AMD EPYC).", "Together these used 27 vCPU-minutes."]}}